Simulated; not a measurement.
{"formula": "RbLiMg(BH4)4", "space_group": "Aea2", "property": "effective masses", "method": {"name": "r²SCAN without spin–orbit coupling or phonons, as the bare bands' conductivity masses, averaged over each edge's carriers at 300 K", "program": "The DFT code and BoltzTraP2 26.3.1", "known_error": "We have no test on bands as narrow as its holes', whose masses depend strongly on the functional, and whose real carriers often hop as small polarons, while in our tests the electrons' masses of 12 semiconductors were 8% off HSE06's."}, "notes": ["A carrier's mass is the harmonic mean over directions.", "The distance to the next band is the least at one k-point, among the states within 0.1 eV of the edge.", "A density-of-states mass gives the effective density of states at 300 K, and can lie under the conductivity mass where a band isn't parabolic.", "Coordinates of k are in the reciprocal axes of the conventional cell.", "The remaining notes are on the crystal's structure and ground state.", "The gap in r²SCAN is typically 20 to 30% too narrow, by our tests."], "values": {"electron_mass_mₑ": 1.1, "electron_masses_by_direction_mₑ": {"along b": 0.85, "along a": 0.89, "along c": 3.1}, "electron_density_of_states_mass_mₑ": 1.3, "effective_density_of_conduction_states_at_300_K_per_cm3": 3.7e+19, "conduction_bottom_at": "zone-boundary point k = (0, 0, 1)", "distance_to_the_next_conduction_band_eV": 0.32, "hole_mass_mₑ": 5.9, "hole_masses_by_direction_mₑ": {"along a": 4.2, "along b": 6.2, "along c": 9.3}, "hole_density_of_states_mass_mₑ": 5.2, "effective_density_of_valence_states_at_300_K_per_cm3": 3e+20, "valence_top_at": "Γ", "distance_to_the_next_valence_band_eV": 0.0}, "structure": {"cell": {"a": 8.125, "b": 9.374, "c": 12.339}, "sites": [["Rb", "4a", 0, 0, -0.0001], ["Li", "4a", 0, 0, 0.3568], ["Mg", "4a", 0, 0, 0.6415], ["B", "8b", 0.1065, 0.1669, 0.5054], ["B", "8b", 0.2444, 0.4976, 0.2531], ["H", "8b", 0.019, 0.1971, 0.5837], ["H", "8b", 0.0249, 0.1888, 0.4244], ["H", "8b", 0.1309, 0.0822, 0.768], ["H", "8b", 0.137, 0.0679, 0.2258], ["H", "8b", 0.1481, 0.0411, 0.5084], ["H", "8b", 0.2148, 0.4099, 0.1817], ["H", "8b", 0.2281, 0.2402, 0.5085], ["H", "8b", 0.2347, 0.4293, 0.8354]], "relaxed_in": "r²SCAN", "starting_structure": "a calculated one from the Alexandria database"}, "ground_state": {"method": "r²SCAN", "program": "dft", "energy_above_hull_meV_per_atom": 0, "magnetic_order": "none"}, "run_times": {"this_property": ["r²SCAN single point with band energies, 5 runs (46 atoms, 3×3×3 k-mesh): from 11 s (bands at 32 k-points) to 40 s (bands at 320 k-points) on 16 vCPUs, summing to 2.0 min.", "BoltzTraP2, band interpolation and Boltzmann transport (46 atoms, 11 bands, 354 irreducible k-points): 5 s on 4 vCPUs (Intel Xeon).", "Together these used 32 vCPU-minutes."]}}